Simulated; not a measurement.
{"formula": "Rb3Nd2SmO6", "space_group": "C2/m", "property": "Bader charges", "method": {"name": "r²SCAN, with Bader's analysis of the density", "program": "our DFT code", "known_error": "In our tests on ten compounds of lanthanides with 4f in the core, our DFT code's charge on the lanthanide was 0.03 to 0.08 e higher than VASP's, and no other element's differed by more."}, "notes": ["A Bader charge is not an oxidation state: in a salt it's usually smaller, and in an alloy it also counts how the atoms share the space.", "Our own script averages the atoms' charges, and gives any maximum of the density on a bond between two like atoms of a non-metal or metalloid to those atoms.", "The remaining notes are on the crystal's structure and ground state.", "Nd and Sm are calculated as trivalent, with their 4f electrons held in the core, so those moments and levels are left out. Their PAW files are pslibrary's, regenerated with an added f projector that was set by agreement with VASP.", "Sm's empty 4f level may really lie below the conduction band, and narrow the gap.", "The gap in r²SCAN is usually too narrow, unless a real 4f level lies inside it."], "values": {"mean_charges_e": {"Rb": 0.8, "Nd": 2.11, "Sm": 2.11, "O": -1.46}, "mean_basin_volumes_Å3": {"Rb": 24.3, "Nd": 17.3, "Sm": 16.1, "O": 16.7}}, "structure": {"cell": {"a": 6.278, "b": 10.874, "c": 6.88, "beta": 107.71}, "sites": [["Rb", "2a", 0, 0, 0], ["Rb", "4g", 0, 0.3339, 0], ["Nd", "4h", 0, 0.1667, 0.5], ["Sm", "2d", 0, 0.5, 0.5], ["O", "4i", 0.2314, 0, 0.6816], ["O", "8j", 0.2251, 0.3354, 0.6816]], "relaxed_in": "r²SCAN", "starting_structure": "a calculated one from the Alexandria database"}, "ground_state": {"method": "r²SCAN", "program": "our DFT code", "energy_above_hull_meV_per_atom": 1, "magnetic_order_without_4f_moments": "none"}, "run_times": {"this_property": ["Our DFT code, r²SCAN single point with Bader charges (12 atoms, 180 k-points): 28 s on 4 vCPUs (Intel Xeon)."]}}